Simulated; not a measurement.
{"formula": "LaMgAg2Au4", "space_group": "R-3m", "property": "orbital make-up of the electronic states", "method": {"name": "r²SCAN, with Löwdin's projections of the states", "program": "our DFT code", "known_error": "In our tests on 61 crystals, our DFT code and VASP agreed within 0.05 eV on a centre and 1 point on a share nine times in ten, but another choice of orbitals often changes a share by 10 to 60% of itself, and typically moves a centre by 0.1 eV, or by 0.3 for an early metal's d and 0.7 for a metal's p."}, "notes": ["Our DFT code projects the states on free atoms' orbitals, made orthogonal by Löwdin's method, and our own script averages over energy, so counts and shares are approximate.", "A shell's centre is the mean energy of the middle 80% of its filled states, over all its element's atoms, and its marks are the means around their 10% and 90% points. Its count includes its share of the bonds, so a formally empty shell has one too.", "Energies are from the Fermi level, and states are counted down to −12 eV, or −17 for La 5d. A shell may have gaps between its marks, so its centre is a mean and needn't be a level. Weight in a distant band can pull a mark far out, and the centre too.", "Densities of states are of both spins, and are converged to about 5%, except beside narrow peaks and in dips. Those at the Fermi level are averaged over about 0.1 eV, so beside a steep edge they take in its tail.", "The d shell of La is wide enough to take in part of the neighbours' states, so its weight in the filled states and at the Fermi level can be too high.", "The f shell of La is empty in the free atom, so its count is mixed in from other states, and its weight in the filled states and at the Fermi level depends much on the projection.", "These states are calculated without spin–orbit coupling, which would split Au 5d."], "caution": "Some of these results are doubtful; see the notes after them.", "structure": {"cell": {"a": 4.695, "c": 25.619}, "sites": [["La", "3a", 0, 0, 0], ["Mg", "3b", 0, 0, 0.5], ["Ag", "6c", 0, 0, 0.2414], ["Au", "6c", 0, 0, 0.128], ["Au", "6c", 0, 0, 0.3946]], "relaxed_in": "r²SCAN", "starting_structure": "a calculated one from the Alexandria database"}, "values": {"filled_shells": {"La 5d": {"electrons_per_atom": 2.2, "centre_eV": -2.64, "lower_mark_eV": -5.9, "upper_mark_eV": -0.3}, "La 4f": {"electrons_per_atom": 0.2, "centre_eV": -2.46, "lower_mark_eV": -5.4, "upper_mark_eV": -0.2}, "Ag 4d": {"electrons_per_atom": 9.9, "centre_eV": -4.68, "lower_mark_eV": -6.0, "upper_mark_eV": -3.3}, "Au 5d": {"electrons_per_atom": 9.7, "centre_eV": -4.59, "lower_mark_eV": -5.9, "upper_mark_eV": -3.3}}, "states_at_the_fermi_level_per_eV_per_atom": 0.4, "mean_states_per_eV_per_atom_in_ranges_from_the_fermi_level": {"−1.5 to 0 eV": 0.33, "−0.3 to 0 eV": 0.36, "0 to 0.3 eV": 0.36, "0 to 1.5 eV": 0.42}, "shares_at_the_fermi_level_percent": {"La 5d": 25, "Au 5d": 7, "La 4f": 4, "Ag 4d": 3, "the rest": 61}, "states_at_the_fermi_level_per_eV_per_atom_of_its_element": {"La 5d": 0.8, "La 4f": 0.12, "Ag 4d": 0.046, "Au 5d": 0.058}}, "ground_state": {"method": "r²SCAN", "program": "our DFT code", "energy_above_hull_meV_per_atom": 86, "magnetic_order": "none"}, "notes_on_the_results": {"notes": ["Within 1.5 eV of the Fermi level the density of states, per eV and atom and averaged over about 0.1 eV, is highest (0.56) at +1.45 eV. Within 1.5 eV of the Fermi level it is lowest (0.26) at the lower end of that range.", "The rest of the states lies in shells that aren't named, such as most elements' outer s, or in no orbital, as between the atoms. At the Fermi level it is so large that the named shells are a poor description. Most metals' empty p shells aren't projected on, so their neighbours' counts and shares take in part of that weight."]}, "run_times": {"this_property": ["Our DFT code, r²SCAN single point with density of states (8 atoms, 9×9×9 k-mesh, 16×16×16 k-mesh for the density of states): 25 s on 16 vCPUs (AMD EPYC)."]}}